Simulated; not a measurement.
{"formula": "Ba3Dy2O5Cl2", "space_group": "I4/mmm", "property": "infrared spectrum", "method": {"name": "r²SCAN, from the harmonic vibrations at Γ and the Born charges", "program": "our DFT code", "known_error": "In our tests of r²SCAN on 200 measured infrared and Raman lines of 41 crystals, half of the frequencies were within 1.6% and nine in ten within 7%, soft ones worst, but no intensity was compared with a measurement; none of those tests used our PAW files with 4f in the core."}, "notes": ["By symmetry, the optical modes are 4A1g + B1g + 5Eg, seen in Raman spectra alone; 5A2u + 6Eu, seen in infrared spectra alone; and B2u, seen in neither.", "Only a few kinds of bond are examined in naming a mode's motion, so it may also stretch others.", "The lines are at their harmonic, transverse frequencies, and a negative one is imaginary. Stability away from Γ wasn't calculated. Intensities are areas, averaged over directions and for a mole of the formula as it's written. A relative one has the largest as 100, and is null where symmetry forbids the line. Brackets give the direction of the field that is absorbed. Only the main shares of the kinetic energy are given.", "The remaining notes are on the crystal's structure and ground state.", "Dy is calculated as trivalent, with its 4f electrons held in the core, so their moment and levels are left out. Its PAW file is pslibrary's, regenerated with an added f projector that was set by agreement with VASP.", "The gap in r²SCAN is usually too narrow, but the 4f levels that are left out, above all Pr's and Tb's, can really lie inside a wide gap, and make the real one narrower still."], "caution": "Some of these results are doubtful; see the notes after them.", "structure": {"cell": {"a": 4.423, "c": 24.914}, "sites": [["Ba", "2a", 0, 0, 0], ["Ba", "4e", 0, 0, 0.1617], ["Dy", "4e", 0, 0, 0.4146], ["O", "2b", 0, 0, 0.5], ["O", "8g", 0, 0.5, 0.0968], ["Cl", "4e", 0, 0, 0.2948]], "relaxed_in": "r²SCAN", "starting_structure": "a calculated one from the Open Quantum Materials Database"}, "values": {"infrared_active_lines": 11, "strongest_line_cm-1": null, "as_calculated_for_the_unstable_structure": {"strongest_line_cm-1": 211, "its_intensity_km_per_mol": 2329, "total_intensity_km_per_mol": 7464, "highest_polar_longitudinal_frequency_cm-1": 726, "lines": [{"frequency_cm-1": -47, "symmetry": "Eu (⊥ c)", "relative_intensity": 21, "raman_active": false, "kinetic_energy": "Ba 77%, O 20%"}, {"frequency_cm-1": 45, "symmetry": "Eg", "relative_intensity": null, "raman_active": true, "kinetic_energy": "Ba 50%, Dy 34%"}, {"frequency_cm-1": 71, "symmetry": "A2u (∥ c)", "relative_intensity": 10, "raman_active": false, "kinetic_energy": "Ba 74%"}, {"frequency_cm-1": 96, "symmetry": "A1g", "relative_intensity": null, "raman_active": true, "kinetic_energy": "Ba 77%"}, {"frequency_cm-1": 100, "symmetry": "Eu (⊥ c)", "relative_intensity": 4, "raman_active": false, "kinetic_energy": "Ba 37%, Dy 28%, Cl 19%"}, {"frequency_cm-1": 115, "symmetry": "Eg", "relative_intensity": null, "raman_active": true, "kinetic_energy": "Dy 48%, Ba 38%"}, {"frequency_cm-1": 118, "symmetry": "A2u (∥ c)", "relative_intensity": 0, "raman_active": false, "kinetic_energy": "Ba 53%, Dy 40%"}, {"frequency_cm-1": 127, "symmetry": "Eu (⊥ c)", "relative_intensity": 16, "raman_active": false, "kinetic_energy": "Cl 71%, Ba 26%"}, {"frequency_cm-1": 141, "symmetry": "Eg", "relative_intensity": null, "raman_active": true, "kinetic_energy": "Cl 87%"}, {"frequency_cm-1": 155, "symmetry": "Eu (⊥ c)", "relative_intensity": 0, "raman_active": false, "kinetic_energy": "O 78%"}, {"frequency_cm-1": 166, "symmetry": "A1g", "relative_intensity": null, "raman_active": true, "kinetic_energy": "Dy 75%, Ba 18%"}, {"frequency_cm-1": 167, "symmetry": "A2u (∥ c)", "relative_intensity": 16, "raman_active": false, "kinetic_energy": "Cl 67%, Ba 25%"}, {"frequency_cm-1": 175, "symmetry": "B2u", "relative_intensity": null, "raman_active": false, "kinetic_energy": "O 100%"}, {"frequency_cm-1": 187, "symmetry": "B1g", "relative_intensity": null, "raman_active": true, "kinetic_energy": "O 100%"}, {"frequency_cm-1": 189, "symmetry": "A1g", "relative_intensity": null, "raman_active": true, "kinetic_energy": "Cl 94%"}, {"frequency_cm-1": 210, "symmetry": "Eg", "relative_intensity": null, "raman_active": true, "kinetic_energy": "O 85%"}, {"frequency_cm-1": 211, "symmetry": "Eu (⊥ c)", "relative_intensity": 100, "raman_active": false, "kinetic_energy": "O 78%, Dy 19%"}, {"frequency_cm-1": 301, "symmetry": "A2u (∥ c)", "relative_intensity": 26, "raman_active": false, "kinetic_energy": "O 84%"}, {"frequency_cm-1": 379, "symmetry": "A1g", "relative_intensity": null, "raman_active": true, "kinetic_energy": "O 86%"}, {"frequency_cm-1": 464, "symmetry": "Eg", "relative_intensity": null, "raman_active": true, "kinetic_energy": "O 97%", "motion": "stretches Dy–O"}, {"frequency_cm-1": 465, "symmetry": "Eu (⊥ c)", "relative_intensity": 95, "raman_active": false, "kinetic_energy": "O 97%", "motion": "stretches Dy–O"}, {"frequency_cm-1": 691, "symmetry": "A2u (∥ c)", "relative_intensity": 31, "raman_active": false, "kinetic_energy": "O 96%", "motion": "stretches Dy–O"}]}}, "ground_state": {"method": "r²SCAN", "program": "our DFT code", "energy_above_hull_meV_per_atom": 0, "magnetic_order_without_4f_moments": "none"}, "notes_on_the_results": {"notes": ["The second strongest line, at 465 cm⁻¹, is 95% as strong as the strongest, so a small error could make them change places. No line or strength counts as a value, since the structure is unstable.", "The Born charges, as means over directions and each element's atoms, are 2.62 for Ba, 3.69 for Dy, −2.50 for O and −1.36 for Cl. A line's dipole needn't follow from the mean Born charges, since their principal values run from −3.51 to −1.81 for O.", "An imaginary frequency means that in r²SCAN the crystal would distort along that vibration. Moving the atoms along the vibration at 47i cm⁻¹ would lower the space group to Imm2 or Fmm2, or further, depending on how its components are combined."]}, "run_times": {"this_property": ["Our DFT code, r²SCAN DFPT Γ-point phonons, permittivity and Born charges with their ground state (12 atoms, 49 k-points, 128-point k-mesh for the field's response in a reduced basis, 320-point k-mesh for the sum of the electric susceptibility): 3.9 min on 16 vCPUs (AMD EPYC)."]}}